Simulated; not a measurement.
{"series": "Reduction of M(IV) with 3 × peroxide, at a net charge of +1, to M(III), with no proton", "what_changes": "the element M", "about": "These values are gathered from the members' own records, and the series may have further members that aren't given here. A pair of members is compared in the methods that have both. The methods disagree on it if two put it in opposite orders, each by more than any stated margin, and it's otherwise too close to tell if one is within that margin. Signs are counted likewise. A percentage is null where the mean size is within the margin. Agreement between methods doesn't show that they're right.", "quantities": [{"quantity": "standard potential against the hydrogen electrode, in V, with 12 outer waters", "methods_and_checks": ["Single points in def2-TZVPD and SMD water, with any CCSD(T) in a local approximation (DLPNO) and near its basis limit, on B3LYP-D4's structures and vibrations of the lowest forms that a learned potential proposed, at 25 °C. Any CCSD(T) has ωB97M-V's outer waters. All methods share their arrangements, which scatter by about 6 kJ/mol a solute, so small differences between members may be chance. Against 76 potentials that were measured, or follow from measured constants, ωB97M-V's values with 12 outer waters were 0.20 V off on average (34% of their mean size), with a mean error of +0.12. The other methods' average misses were: PBE0-D3(BJ) 0.19, r²SCAN-D4 0.31, CCSD(T) 0.08 (on 12). Between like-charged cases that differ only in the ion or the ligand, the 104 changes were off by 35% of their measured mean size, and 96% of the 83 of 0.2 V or more had the right sign. Within one oxidation state, the 46 changes were off by 14% of their measured mean size, and 100% of the 35 of 0.2 V or more had the right sign. The check of ωB97M-V, whose marks were 0.3 V, 50% and 85%, was passed."], "members": [{"member": "Ru", "note": "[Ru(HO₂)₃(H₂O)₃]⁺ + e⁻ ⇌ [Ru(HO₂)₃(H₂O)₃]. Its record lists a doubt.", "ωB97M-V": 0.97, "PBE0-D3(BJ)": 0.77, "r²SCAN-D4": 0.33}, {"member": "Ce", "note": "[Ce(HO₂)₃(H₂O)₄]⁺ + e⁻ ⇌ [Ce(HO₂)₃(H₂O)₃] + H₂O.", "ωB97M-V": 0.87, "PBE0-D3(BJ)": 0.97, "r²SCAN-D4": -0.09}], "agreement": {"margin": 0.05, "all methods": {"on_each_member's_sign": {"agree": 1, "disagree": 1}, "on_each_pair's_order": {"agree": 0, "disagree": 1}}, "PBE0-D3(BJ) against ωB97M-V": {"on_each_member's_sign": {"agree": 2, "disagree": 0}, "on_each_pair's_order": {"agree": 0, "disagree": 1}, "mean_difference": -0.05, "mean_absolute_difference_as_percent_of_the_mean_size": 16.3, "mean_absolute_difference_in_changes_between_members_as_percent_of_their_mean_size": 300.0}, "r²SCAN-D4 against ωB97M-V": {"on_each_member's_sign": {"agree": 1, "disagree": 1}, "on_each_pair's_order": {"agree": 1, "disagree": 0}, "mean_difference": -0.8, "mean_absolute_difference_as_percent_of_the_mean_size": 87.0, "mean_absolute_difference_in_changes_between_members_as_percent_of_their_mean_size": 320.0}}}, {"quantity": "standard potential against the hydrogen electrode, in V, with no outer waters", "methods_and_checks": ["Single points in def2-TZVPD and SMD water, with any CCSD(T) in a local approximation (DLPNO) and near its basis limit, on B3LYP-D4's structures and vibrations of the lowest forms that a learned potential proposed, at 25 °C. Each species' form was chosen by ωB97M-V, allowing for outer waters, and so needn't be its lowest without them, or in another method. Against 76 potentials that were measured, or follow from measured constants, ωB97M-V's values with no outer waters were 0.47 V off on average (83% of their mean size), with a mean error of +0.43. The other methods' average misses were: PBE0-D3(BJ) 0.36, r²SCAN-D4 0.27, LC-ωPBE-D3(BJ) 0.44, CCSD(T) 0.29 (on 12). Between like-charged cases that differ only in the ion or the ligand, the 104 changes were off by 29% of their measured mean size, and 99% of the 83 of 0.2 V or more had the right sign. Within one oxidation state, the 46 changes were off by 18% of their measured mean size, and 100% of the 35 of 0.2 V or more had the right sign. The check of ωB97M-V, whose marks were 0.3 V, 50% and 85%, was missed."], "members": [{"member": "Ru", "note": "[Ru(HO₂)₃(H₂O)₃]⁺ + e⁻ ⇌ [Ru(HO₂)₃(H₂O)₃]. Its record lists a doubt.", "ωB97M-V": 0.85, "PBE0-D3(BJ)": 0.43, "r²SCAN-D4": 0.04, "LC-ωPBE-D3(BJ)": 0.71}, {"member": "Ce", "note": "[Ce(HO₂)₃(H₂O)₄]⁺ + e⁻ ⇌ [Ce(HO₂)₃(H₂O)₃] + H₂O.", "ωB97M-V": 0.65, "PBE0-D3(BJ)": 0.43, "r²SCAN-D4": -0.55, "LC-ωPBE-D3(BJ)": 0.86}], "agreement": {"margin": 0.05, "all methods": {"on_each_member's_sign": {"agree": 0, "disagree": 1, "too_close_to_tell": 1}, "on_each_pair's_order": {"agree": 0, "disagree": 1}}, "PBE0-D3(BJ) against ωB97M-V": {"on_each_member's_sign": {"agree": 2, "disagree": 0}, "on_each_pair's_order": {"agree": 0, "disagree": 0, "too_close_to_tell": 1}, "mean_difference": -0.32, "mean_absolute_difference_as_percent_of_the_mean_size": 42.7, "mean_absolute_difference_in_changes_between_members_as_percent_of_their_mean_size": 100.0}, "r²SCAN-D4 against ωB97M-V": {"on_each_member's_sign": {"agree": 0, "disagree": 1, "too_close_to_tell": 1}, "on_each_pair's_order": {"agree": 1, "disagree": 0}, "mean_difference": -1.01, "mean_absolute_difference_as_percent_of_the_mean_size": 134.0, "mean_absolute_difference_in_changes_between_members_as_percent_of_their_mean_size": 195.0}, "LC-ωPBE-D3(BJ) against ωB97M-V": {"on_each_member's_sign": {"agree": 2, "disagree": 0}, "on_each_pair's_order": {"agree": 0, "disagree": 1}, "mean_difference": 0.035, "mean_absolute_difference_as_percent_of_the_mean_size": 23.3, "mean_absolute_difference_in_changes_between_members_as_percent_of_their_mean_size": 175.0}}}]}